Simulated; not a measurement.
{"formula": "Sr3P3N7", "space_group": "P2/c", "property": "Seebeck coefficient against doping and temperature", "of": {"carriers": "electrons"}, "method": {"name": "Boltzmann equation at a constant relaxation time, on HSE06's bands with spin–orbit coupling, as our own script fitted them to its levels and r²SCAN's", "program": "The DFT code and BoltzTraP2 26.3.1", "known_error": "In our only tests with gaps over 1 eV in r²SCAN, on three oxides and TiCoSb, whose gaps reach 2.2 eV, it fell short of all 14 measured coefficients, typically by a third."}, "notes": ["BoltzTraP2 interpolated the bands from 224 k-points that symmetry leaves distinct, and misses further points near the edges by about 3 meV.", "Each mass is that of one parabolic band with as many electrons and the same conductivity or Seebeck coefficient.", "The values without an axis are for grains of all orientations side by side. In so low a symmetry the axes are the conductivity's principal ones, which are found anew at each doping and temperature.", "While one sign of carrier conducts, the coefficient depends on how the relaxation time changes with energy, and not on its length. The second set of values has scattering in proportion to the density of states, which in doped crystals missed measurements by more, nearly always falling short, and sometimes had the wrong sign.", "The highest power factor is sought among the dopings of 10¹⁷ to 10²¹ per cm³ that give the coefficient the carriers' own sign, and leave the Fermi level within 0.5 eV of the gap.", "Doping only moves the Fermi level in the static crystal's bands, which is crude at 10²¹ per cm³. Phonon drag and polarons are left out, and whether the crystal can be so doped or so heated isn't calculated.", "The remaining notes are on the crystal's structure and ground state.", "The gap in r²SCAN is typically 20 to 30% too narrow, by our tests."], "values": {"net_doping_per_cm3": [1e+18, 1e+19, 1e+20, 1e+21], "seebeck_coefficient_microvolt_per_K": {"300 K": [-621, -425, -246, -101], "600 K": [-728, -530, -334, -145], "900 K": [-763, -565, -366, -169]}, "seebeck_coefficient_with_scattering_by_density_of_states_microvolt_per_K": {"300 K": [-500, -304, -126, -64], "600 K": [-647, -449, -260, -126], "900 K": [-725, -527, -332, -163]}, "seebeck_coefficient_by_axis_microvolt_per_K": {"best conducting": {"300 K": [-606, -410, -231, -105], "600 K": [-718, -520, -324, -161], "900 K": [-782, -583, -385, -188]}, "second": {"300 K": [-620, -424, -243, -103], "600 K": [-746, -548, -351, -138], "900 K": [-753, -555, -357, -160]}, "third": {"300 K": [-642, -446, -269, -94], "600 K": [-719, -520, -324, -134], "900 K": [-750, -552, -353, -154]}}, "conductivity_over_relaxation_time_1e18_per_ohm_m_s": {"300 K": [0.016, 0.16, 1.5, 11], "600 K": [0.012, 0.11, 1.1, 9.8], "900 K": [0.0097, 0.097, 0.96, 8.8]}, "conductivity_over_relaxation_time_by_axis_1e18_per_ohm_m_s": {"best conducting": {"300 K": [0.019, 0.19, 1.7, 12], "600 K": [0.012, 0.12, 1.2, 11], "900 K": [0.011, 0.11, 1.1, 10]}, "second": {"300 K": [0.015, 0.15, 1.4, 11], "600 K": [0.012, 0.12, 1.2, 10], "900 K": [0.01, 0.1, 0.98, 8.7]}, "third": {"300 K": [0.014, 0.14, 1.3, 10], "600 K": [0.01, 0.1, 1.0, 8.5], "900 K": [0.0083, 0.083, 0.82, 7.2]}}, "fermi_level_above_the_conduction_band_bottom_eV": {"300 K": [-0.11, -0.05, 0.02, 0.11], "600 K": [-0.3, -0.18, -0.06, 0.08], "900 K": [-0.51, -0.33, -0.15, 0.05]}, "conductivity_mass_in_electron_masses": {"300 K": [1.8, 1.8, 1.9, 2.5], "600 K": [2.4, 2.5, 2.5, 2.9], "900 K": [2.9, 2.9, 2.9, 3.2]}, "seebeck_mass_in_electron_masses": {"300 K": [2.7, 2.7, 3.1, 3.6], "600 K": [3.1, 3.1, 3.1, 2.9], "900 K": [2.7, 2.7, 2.7, 2.4]}, "highest_power_factor_over_relaxation_time_1e10_W_per_m_K2_s": {"300 K": 13, "600 K": 22, "900 K": 25}, "doping_at_that_power_factor_per_cm3": {"300 K": 5e+20, "600 K": 7e+20, "900 K": 8e+20}, "seebeck_coefficient_at_that_power_factor_microvolt_per_K": {"300 K": -144, "600 K": -179, "900 K": -186}, "gap_of_these_bands_eV": 4.54}, "structure": {"cell": {"a": 6.897, "b": 7.439, "c": 7.09, "beta": 104.86}, "sites": [["Sr", "2e", 0, 0.0387, 0.25], ["Sr", "4g", 0.2371, 0.3964, 0.9497], ["P", "2f", 0.5, 0.1313, 0.25], ["P", "4g", 0.3257, 0.2068, 0.5754], ["N", "2f", 0.5, 0.7004, 0.25], ["N", "4g", 0.1094, 0.283, 0.5694], ["N", "4g", 0.3267, 0.014, 0.0996], ["N", "4g", 0.3826, 0.2669, 0.3667]], "relaxed_in": "r²SCAN", "starting_structure": "a calculated one from the Open Quantum Materials Database"}, "ground_state": {"method": "r²SCAN", "program": "dft", "energy_above_hull_meV_per_atom": 0, "magnetic_order": "none"}, "notes_on_the_results": {"notes": ["The bands are r²SCAN's, corrected by a fit to HSE06's own levels at 36 k-points. Near the edges the fit misses a point that is left out of it by about 2 meV, on average.", "The bands have a gap of 4.54 eV, against a gap of 3.73 eV in r²SCAN with spin–orbit coupling.", "Within 0.3 eV of their bottom, the conduction bands have minima at the zone-boundary point k = (0.5, 0.5, 0) (one valley), at a point near k = (0.1, 0, 0.43) (2 valleys, 0.06 eV higher) and at a point near k = (0, 0.27, 0) (2 valleys, 0.07 eV higher). Here k is in the reciprocal axes of the conventional cell. Valleys with a barrier of under 15 meV between them count as one."]}, "run_times": {"this_property": ["r²SCAN+SOC single point with band energies, 6 runs (26 atoms, 30 k-points): from 18 s (bands at 6 k-points) to 84 s (bands at 89 k-points) on 16 vCPUs (AMD EPYC), summing to 4.5 min.", "Gaussian-process model of a hybrid's correction to the bands, 3 runs: 2 s each on 4 vCPUs (AMD EPYC), summing to 6 s.", "HSE06+SOC single point with band energies, 3 runs (26 atoms, 12 k-points, light settings): from 75 s (bands at 9 k-points) to 1.8 min (bands at 12 k-points) on 32 vCPUs (AMD EPYC), summing to 4.3 min.", "BoltzTraP2, band interpolation and Boltzmann transport (26 atoms, 12 bands, 224 irreducible k-points): 5 s on 4 vCPUs (AMD EPYC).", "BoltzTraP2, band interpolation and search for valleys (26 atoms, 12 bands, 224 irreducible k-points): 3 s on 4 vCPUs (AMD EPYC).", "Together these used 3.5 vCPU-hours."]}}